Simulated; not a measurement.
{"formula": "InS", "space_group": "R3m", "property": "self-trapping of a carrier as a small polaron", "of": {"carrier": "hole"}, "method": {"name": "r²SCAN+rVV10 supercell at one k-point, searched from several distortions in PBEsol, with the carrier's self-interaction avoided by taking its energy from an orbital of the distorted, neutral cell and its forces from a run with a twentieth of it", "program": "VASP 6.6.1, with our DFT code for the permittivities", "known_error": "In 34 cases in oxides and halides, of which only three were free holes, it agreed with measurement on whether a carrier traps itself."}, "notes": ["The remaining notes are on the crystal's structure and ground state.", "The gap in r²SCAN+rVV10 is typically 20 to 30% too narrow, by our tests."], "structure": {"cell": {"a": 3.869, "c": 24.354}, "sites": [["In", "3a", 0, 0, 0], ["In", "3a", 0, 0, 0.1146], ["S", "3a", 0, 0, 0.2853], ["S", "3a", 0, 0, 0.4959]], "relaxed_in": "r²SCAN+rVV10", "starting_structure": "a calculated one from the Open Quantum Materials Database"}, "values": {"trapping_energy_eV": 0.0}, "ground_state": {"method": "r²SCAN+rVV10", "program": "our DFT code", "energy_above_hull_meV_per_atom": 14, "magnetic_order": "none"}, "notes_on_the_results": {"notes": ["The supercell has 48 atoms, and its images lie 11.4 Å apart. In that cell, at one mean-value k-point, away from Γ, VASP relaxed six starting distortions with PBEsol, in which none bound the hole, and then the likeliest of them with r²SCAN+rVV10. In r²SCAN+rVV10, at that k-point, the undistorted cell's highest filled orbital is 76% on S and 24% on In, counting only what lies within spheres about the atoms.", "No self-trapped hole was found. From the likeliest starting structure it spread too far to count as localised in both functionals, even when the forces that it exerts on the atoms were artificially increased. So the trapping energy is given as 0. A large polaron, wider than the cell, isn't ruled out.", "A starting distortion around a single atom was calculated for S and In. A lower state may have been missed, since the starting structures covered one of the two sites of In.", "The remaining notes are on the crystal's structure and ground state.", "The crystal lies 14 meV per atom above another structure of this formula, a measured one (COD 1540925) in space group Pnnm."]}, "run_times": {"this_property": ["Our DFT code, r²SCAN single point, 2 runs (4 atoms): 6 s (100 k-points) and 9 s (432 k-points) on 4 vCPUs (AMD EPYC).", "Our DFT code, r²SCAN single point with band energies, 2 runs (4 atoms, 100 k-points): 6 s (bands at 3 k-points) and 9 s (bands at 82 k-points) on 4 vCPUs (AMD EPYC).", "Our DFT code, r²SCAN DFPT Γ-point phonons, permittivity and Born charges with their ground state (4 atoms, 256 k-points, 1,372-point k-mesh for the density and further k-points of its own for the field's response): 35 s on 16 vCPUs (AMD EPYC).", "pydefect, finite-size charge corrections: 4 s on 4 vCPUs (Intel Xeon)."]}}